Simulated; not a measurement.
{"formula": "TaSiSe", "space_group": "P4/nmm", "property": "band gap", "method": {"name": "HSE06, without phonons or spin–orbit coupling, but for the values that name the coupling", "program": "dft", "known_error": "In our tests HSE06 closed several narrow gaps, of up to 0.3 eV, and an optical one of 0.75 eV. A zero can also be false where the real crystal has a lower symmetry."}, "notes": ["The calculation keeps the crystal's symmetry, so it could miss a gap that needs orbitals or charges to order, or atoms to pair."], "structure": {"origin_choice": 2, "cell": {"a": 3.408, "c": 9.521}, "sites": [["Ta", "2c", 0.25, 0.25, 0.2078], ["Si", "2a", 0.75, 0.25, 0], ["Se", "2c", 0.25, 0.25, 0.6604]], "relaxed_in": "r²SCAN+rVV10", "starting_structure": "a calculated one from the Alexandria database"}, "values": {"band_gap_eV": 0.0, "band_gap_with_spin_orbit_eV": 0.0}, "ground_state": {"method": "r²SCAN+rVV10", "program": "dft", "energy_above_hull_meV_per_atom": 70, "band_gap_eV": 0.0, "band_gap_with_spin_orbit_eV": 0.0, "magnetic_order": "none"}, "notes_on_the_results": {"notes": ["When HSE06 is made self-consistent with spin–orbit coupling, there is still no gap."]}, "run_times": {"this_property": ["HSE06 single point with band energies (6 atoms, 128 k-points, bands at 5 k-points): 17 s on 16 vCPUs (AMD EPYC).", "HSE06 single point (6 atoms, 128 k-points): 12 s on 16 vCPUs (AMD EPYC).", "r²SCAN+SOC single point with band energies (6 atoms, 256 k-points, with a search for the band edges over many further k-points): 10 s on 16 vCPUs (AMD EPYC).", "HSE06+SOC single point with band energies (6 atoms, 128 k-points, bands at 2 k-points): 2.0 min on 16 vCPUs (AMD EPYC).", "r²SCAN single point, 2 runs (6 atoms): 5 s (100 k-points) and 10 s (800 k-points) on 4 vCPUs (AMD EPYC).", "r²SCAN single point with band energies (6 atoms, 384 k-points, bands at 205 k-points): 9 s on 4 vCPUs (AMD EPYC).", "Together these used 44 vCPU-minutes."]}}